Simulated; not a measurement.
{"formula": "In6Se3S2", "space_group": "R-3m", "property": "relaxed structure and formation energy", "method": {"name": "r²SCAN+rVV10", "program": "dft", "known_error": "On compounds with a large volume per atom in our tests, it missed measured formation enthalpies by 0.06 eV per atom and volumes by 1.7% on average. Its competing phases and elements may have used any of our builds. Put on one zero, their energies agreed within 0.13 meV per atom in nine of ten, but about one magnetic run in fifty ended in another state."}, "notes": ["A learned potential took the relaxation's first steps, and DFT finished it. No distortion of lower symmetry was looked for, except any that an order of spins or orbitals brings, so the crystal may be unstable against one.", "The hull is built from a list of measured and predicted phases of these elements, in the same method. Most of those were relaxed by a learned potential and then loosely by DFT, which in a few left the potential's cell as it was.", "The states at the Fermi level are averaged over about 0.1 eV.", "A label such as In1 counts that element's sites, in the structure's order.", "The formation energy is relative to fcc In, trigonal Se and orthorhombic S₈.", "Our list of phases has no other structure of this formula, so none was compared."], "structure": {"cell": {"a": 3.988, "c": 60.219}, "sites": [["In", "6c", 0, 0, 0.093], ["In", "6c", 0, 0, 0.1841], ["In", "6c", 0, 0, 0.3625], ["Se", "3a", 0, 0, 0], ["Se", "6c", 0, 0, 0.2799], ["S", "6c", 0, 0, 0.4582]], "relaxed_in": "r²SCAN+rVV10", "before_relaxation": {"source": "a calculated one from the Alexandria database", "space_group": "R-3m", "cell": {"a": 4.075, "c": 60.297}, "sites": [["In", "6c", 0, 0, 0.093], ["In", "6c", 0, 0, 0.1846], ["In", "6c", 0, 0, 0.3628], ["Se", "3a", 0, 0, 0], ["Se", "6c", 0, 0, 0.2797], ["S", "6c", 0, 0, 0.4574]]}}, "values": {"formation_energy_eV_per_atom": -0.532, "energy_above_hull_meV_per_atom": 82, "cohesive_energy_eV_per_atom": 3.27, "band_gap_eV": 0.0, "states_at_fermi_level_per_eV_per_atom": 0.19, "unenhanced_sommerfeld_coefficient_mJ_per_K2_per_mol_of_atoms": 0.46, "density_g_per_cm3": 5.94, "volume_Å3_per_atom": 25.14, "magnetic_order": "none", "dimensions_of_bonding": 3, "is_polar": false, "nearest_neighbours_Å": {"In–S": 2.73, "In–Se": 2.73}, "neighbours": {"In1": "3 S at 3.00 Å and 3 Se at 3.31 Å [InS₃Se₃ octahedron, angles 74 to 101°]", "In2": "3 S at 2.73 Å and 3 In at 3.11 Å", "In3": "6 Se (3 at 2.73 and 3 at 2.90 Å) [InSe₆ octahedron, angles 87 to 94°]", "Se1": "6 In at 2.90 Å", "Se2": "6 In (3 at 2.73 and 3 at 3.31 Å)", "S": "6 In (3 at 2.73 and 3 at 3.00 Å)"}, "lowest_mixture_of_other_formulas": [{"formula": "InSe", "space_group": "R3m", "share_of_atoms": 0.545, "formation_energy_eV_per_atom": -0.654, "structure_is_from": "the Materials Project"}, {"formula": "InS", "space_group": "Pnnm", "share_of_atoms": 0.364, "formation_energy_eV_per_atom": -0.706, "structure_is_from": "the Materials Project"}, {"formula": "In", "share_of_atoms": 0.091}], "energy_above_that_mixture_meV_per_atom": 82}, "notes_on_the_results": {"notes": ["Through its 3 Se and 3 S, In1 shares edges with 12 In, and corners with 6 In (In–S/Se–In 166 to 173°). Through its 3 S, In2 shares edges with 3 In, and corners with 9 In (In–S–In 94 to 173°). Through its 6 Se, In3 shares edges with 12 In, and corners with 6 In (In–Se–In 166 to 180°).", "No moments survive from a start with parallel spins.", "Its electrons could fill whole bands, but these overlap the next by at least 1.56 eV."]}, "run_times": {"relaxation_and_ground_state": ["The learned potential PET-MAD, first guess at the structure, which DFT may not use (11 atoms): 14 s on 4 vCPUs (Intel Xeon).", "r²SCAN+rVV10 single point, 3 runs (11 atoms): from 12 s (169 k-points, spin-polarised, light settings) to 13 s (49 k-points, spin-polarised) on 4 vCPUs (Intel Xeon), summing to 37 s.", "r²SCAN+rVV10 relaxation (11 atoms, 169 k-points, 9 steps): 17 s on 4 vCPUs (AMD EPYC 9R05).", "r²SCAN+rVV10 relaxation (11 atoms, 361 k-points, 4 steps): 32 s on 16 vCPUs (Intel Xeon).", "r²SCAN+rVV10 single point with band energies (11 atoms, 200 k-points, bands at 104 k-points): 23 s on 4 vCPUs (AMD EPYC 9R45).", "Together these used 15 vCPU-minutes."]}}